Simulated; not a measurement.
{"formula": "Ga7AlP8", "space_group": "F-43m", "property": "relaxed structure and formation energy", "method": {"name": "r²SCAN", "program": "dft", "known_error": "On compounds other than oxides and halides in our tests, it missed measured formation enthalpies by 0.06 eV per atom and volumes by 1.6% on average. Its competing phases and elements may have used one too. Put on one zero, their energies agreed within 0.13 meV per atom in nine of ten, but about one magnetic run in fifty ended in another state."}, "notes": ["A learned potential took the relaxation's first steps, and DFT finished it. No distortion of lower symmetry was looked for, except any that an order of spins or orbitals brings, so the crystal may be unstable against one.", "The hull is built from a list of measured and predicted phases of these elements, in the same method. Most of those were relaxed by a learned potential and then loosely by DFT, which in a few left the potential's cell as it was.", "A label such as Ga1 counts that element's sites, in the structure's order.", "Our list of phases has no other structure of this formula, so none was compared.", "The gap in r²SCAN is typically 20 to 30% too narrow, by our tests."], "caution": "Some of these results are doubtful; see the notes after them.", "structure": {"cell": {"a": 10.912}, "sites": [["Ga", "4a", 0, 0, 0], ["Ga", "24g", 0.0001, 0.25, 0.25], ["Al", "4b", 0.5, 0.5, 0.5], ["P", "16e", 0.375, 0.375, 0.375], ["P", "16e", 0.875, 0.875, 0.875]], "relaxed_in": "r²SCAN", "before_relaxation": {"source": "an ordered model of a disordered alloy, made by putting other elements into a structure from the Materials Project or the Crystallography Open Database and relaxing it with the learned potential PET-OMat", "space_group": "F-43m", "cell": {"a": 11.016}, "sites": [["Ga", "4a", 0, 0, 0], ["Ga", "24g", 0.0003, 0.25, 0.25], ["Al", "4b", 0.5, 0.5, 0.5], ["P", "16e", 0.3753, 0.3753, 0.3753], ["P", "16e", 0.875, 0.875, 0.875]]}}, "values": {"formation_energy_eV_per_atom": -0.552, "energy_above_hull_meV_per_atom": 2, "cohesive_energy_eV_per_atom": 3.71, "band_gap_eV": 1.86, "density_g_per_cm3": 3.9, "volume_Å3_per_atom": 20.3, "magnetic_order": "none", "dimensions_of_bonding": 3, "is_polar": false, "nearest_neighbours_Å": {"Al–P": 2.36, "Ga–P": 2.36}, "neighbours": {"Ga1": "4 P at 2.36 Å [GaP₄ tetrahedron]", "Ga2": "4 P at 2.36 Å [GaP₄ tetrahedron]", "Al": "4 P at 2.36 Å [AlP₄ tetrahedron]", "P1": "3 Ga at 2.36 Å and 1 Al at 2.36 Å", "P2": "4 Ga at 2.36 Å"}, "shortest_distances_of_other_pairs_Å": {"Ga–Ga": 3.86, "Ga–Al": 3.86}, "lowest_mixture_of_other_formulas": [{"formula": "GaP", "space_group": "F-43m", "share_of_atoms": 0.875, "formation_energy_eV_per_atom": -0.526, "structure_is_from": "the Materials Project"}, {"formula": "AlP", "space_group": "F-43m", "share_of_atoms": 0.125, "formation_energy_eV_per_atom": -0.746, "structure_is_from": "the Materials Project"}], "energy_above_that_mixture_meV_per_atom": 2}, "notes_on_the_results": {"notes": ["Through its 4 P, Ga1 shares corners with 12 Ga (Ga–P–Ga 109°). Through its 4 P, Ga2 shares corners with 10 Ga (Ga–P–Ga 109°) and 2 Al. Through its 4 P, Al shares corners with 12 Ga.", "The formation energy is relative to α-Ga, fcc Al and black P (measured enthalpies usually start from red P or else from white P, which lies higher).", "No moments survive from a start with parallel spins.", "Whether the band gap is direct is left open, since the calculated cell is nearly 8 copies of a smaller one, whose bands it folds together."]}, "run_times": {"relaxation_and_ground_state": ["The learned potential PET-MAD, first guess at the structure, which DFT may not use (16 atoms): 11 s on 4 vCPUs (AMD EPYC).", "r²SCAN single point, 2 runs (16 atoms): 7 s (5×5×5 k-mesh) and 9 s (3×3×3 k-mesh, spin-polarised) on 4 vCPUs (AMD EPYC).", "r²SCAN relaxation (16 atoms, 3×3×3 k-mesh, 4 steps): 8 s on 4 vCPUs (AMD EPYC).", "r²SCAN single point with band energies, 3 runs (16 atoms, 3×3×3 k-mesh): from 9 s (bands at 11 k-points) to 11 s (bands at 15 k-points) on 4 vCPUs (AMD EPYC), summing to 31 s.", "Together these used 4.4 vCPU-minutes."]}}